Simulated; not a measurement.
{"formula": "K5HCl4", "space_group": "R-3m", "property": "effective masses", "method": {"name": "r²SCAN+rVV10 without spin–orbit coupling or phonons, as the bare bands' conductivity masses, averaged over each edge's carriers at 300 K", "program": "The DFT code and BoltzTraP2 26.3.1", "known_error": "We have no test on bands as narrow as its holes', whose masses depend strongly on the functional, and whose real carriers often hop as small polarons, while in our tests the electrons' masses of 12 semiconductors were 8% off HSE06's."}, "notes": ["A carrier's mass is the harmonic mean over directions.", "The distance to the next band is the least at one k-point, among the states within 0.1 eV of the edge.", "Values are capped at 50 mₑ. A heavier mass is only rough, and the interpolation's noise can make it far too light.", "Coordinates of k are in the reciprocal axes of the conventional cell.", "The remaining notes are on the crystal's structure and ground state.", "The gap in r²SCAN+rVV10 is typically 20 to 30% too narrow, by our tests."], "structure": {"cell": {"a": 4.334, "c": 53.247}, "sites": [["K", "3a", 0, 0, 0], ["K", "6c", 0, 0, 0.1955], ["K", "6c", 0, 0, 0.4023], ["H", "3b", 0, 0, 0.5], ["Cl", "6c", 0, 0, 0.1034], ["Cl", "6c", 0, 0, 0.2989]], "relaxed_in": "r²SCAN+rVV10", "starting_structure": "a calculated one from the Alexandria database"}, "values": {"electron_mass_mₑ": 0.48, "electron_masses_by_direction_mₑ": {"in the ab plane": 0.49, "along c": 0.47}, "electron_density_of_states_mass_mₑ": 0.47, "effective_density_of_conduction_states_at_300_K_per_cm3": 8.1e+18, "conduction_bottom_at": "zone-boundary point k = (0, 0, 1.5)", "distance_to_the_next_conduction_band_eV": 0.45, "hole_mass_mₑ": 6.4, "hole_masses_by_direction_mₑ": {"in the ab plane": 4.3, "along c": "over 50"}, "hole_density_of_states_mass_mₑ": 7.9, "effective_density_of_valence_states_at_300_K_per_cm3": 5.5e+20, "valence_top_at": "near k = (0.33, 0.33, 0.5)", "distance_to_the_next_valence_band_eV": 2.02}, "ground_state": {"method": "r²SCAN+rVV10", "program": "dft", "energy_above_hull_meV_per_atom": 8, "magnetic_order": "none"}, "notes_on_the_results": {"notes": ["Holes, whose edge lies at a point near k = (0.33, 0.33, 0.5): 4.28 mₑ in the ab plane and over 100000 along c, with a harmonic mean of 6.42. Their density-of-states mass, with all bands and valleys, is 7.86 mₑ. At the edge's own wavevector, the next band lies 2.31 eV lower. Among the states within 0.1 eV of the edge, that vertical distance falls to about 2.02 eV."]}, "run_times": {"this_property": ["r²SCAN+rVV10 single point with band energies, 3 runs (10 atoms, 49 k-points): from 5 s (bands at 1 k-point) to 13 s (bands at 28 k-points) on 4 vCPUs (Intel Xeon), summing to 29 s.", "r²SCAN+rVV10 single point with band energies, 4 runs (10 atoms, 49 k-points): from 5 s (bands at 69 k-points) to 14 s (bands at 320 k-points) on 16 vCPUs (Intel Xeon), summing to 45 s.", "BoltzTraP2, band interpolation and Boltzmann transport (10 atoms, 3 bands, 208 irreducible k-points): 5 s on 4 vCPUs (AMD EPYC).", "Together these used 14 vCPU-minutes."]}}